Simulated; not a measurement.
{"reaction": "[Ag(H₂O)₄]⁺ + C₆H₅N₃ ⇌ [Ag(C₆H₅N₃)(H₂O)₃]⁺ + H₂O", "what": "Binding of C₆H₅N₃, to give Ag(I) with 1 × benzotriazole, at a net charge of +1", "ligand": {"name": "benzotriazole", "as_a_neutral_molecule": "C₆H₅N₃", "SMILES_without_its_movable_protons,_and_with_its_donors_numbered": "c12ccccc1[n-:1][n:2][n:3]2"}, "about": "An equilibrium in water at 25 °C and infinite dilution, of the sort that decides what wet etches, cleans and polishes dissolve and keep in solution. A complex here has one central atom, and is given in its lowest form found, with whatever number of bound waters that has. Ions and ligands are crossed to fill series, so many of these species would really precipitate, polymerise or react further, or form too slowly to be seen, and none of that is considered.", "series": ["Binding of C₆H₅N₃, to give M(I) with 1 × benzotriazole, at a net charge of +1", "Binding of L, with a charge of 0, to give Ag(I) with 1 × L, at a net charge of +1", "Binding of C₆H₅N₃, to give Ag(I) with n × benzotriazole, at a net charge of +1"], "method": {"solvent": "There are two models of the water, both inside a continuum. The fuller one gives each solute 12 explicit outer waters, beyond any that are bound to its centre. The other has no outer waters. The continuum has no hydrogen bonds, and hydrates small or highly charged ions too weakly, so without outer waters a reaction that neutralises charge is often too favourable by many powers of ten.", "structures": "The learned potential OrbMol-v2, with a cheap continuum and corrections from DFT, searched the number of bound waters, the donors, the protons' places, the shape and the conformation. The lowest forms were then relaxed in B3LYP-D4 by PySCF, in C-PCM water with SMD's radii, with def2-SVP on H to F, def2-TZVP on heavier atoms (less the main groups' f functions), and diffuse functions on N, chalcogens and halogens. They were ranked by their free energy in ωB97M-V, the main method, less 8 kJ/mol for each bound water, which is our estimate of its gain from outer waters. The lowest was given outer waters, as were any close second and any likely form with one or two more bound waters, which may last only among outer ones. The lowest of those was then taken, by that method and the potential's vibrations, or by DFT's own where those were in doubt. It's used in every method. The model with no outer waters uses the form from which that cluster was begun, which needn't be its own lowest. Except under its clusters, a species is described below as it is with no outer waters.", "outer_waters": "The learned potential searched about 250 arrangements of the outer waters on that form, and B3LYP-D4 relaxed the whole of the likeliest cluster in which the solute keeps its protons and ligands. Its vibrations are from one-sided differences of DFT's forces, less the potential's estimate of their anharmonic error. A solute X has the chemical potential of X(H₂O)₁₂, less that of (H₂O)₁₂ at a twelfth of the liquid's concentration. One minimum so stands for the liquid's many arrangements. Bound waters may come off as it relaxes, which leaves more than 12 outer ones, and those further ones are subtracted at water's own chemical potential. The solute's conformation isn't searched again among the waters, so it may keep an inner hydrogen bond that they would really open. A free ligand, or an ion with only water's ligands, usually has the mean of two or three independent searches. Any CCSD(T) value with outer waters is ωB97M-V's, plus what CCSD(T) changes in the reaction without them, in which each proton is for this counted as H₃O⁺ less H₂O. There is none if a species has another form among the waters.", "free_energies": "All methods share the terms for nuclear motion: a rigid rotor with B3LYP-D4's unscaled harmonic vibrations, from differences of its forces, with Grimme's free-rotor entropy for modes under about 100 cm⁻¹. Small imaginary wavenumbers, which waters' nearly free turns often give, count as real. The terms include the spin's multiplicity and the symmetry number, which for a complex and its clusters is that of its donors on the nearest ideal polyhedron, halved if it's chiral and its ligand isn't. A linear complex has the whole molecule's, if that is larger. Other forms, conformers and orbital degeneracy aren't counted. Solutes are at 1 mol/L, and water is the pure liquid.", "energies": "Final energies are single points by PySCF, in the def2-TZVPD basis with density fitting, in SMD's continuum of water at 25 °C, with SMD18's radii for Br and I and at least 2 Å for each metal. Elements past Kr have def2's scalar-relativistic core potentials, and there is no other relativity, no spin–orbit coupling and no counterpoise correction. The second continuum is C-PCM, with 1.2 times the van der Waals radii (1.32 Å for H, and at least 2.4 Å for metals) and no surface tensions. The values in a vacuum are on the same structures. There most ions with two or more negative charges don't bind their last electrons, which only the basis holds in. CCSD(T) is a composite estimate of its basis limit in a vacuum, with ωB97M-V's solvation energy added: Hartree–Fock in quadruple zeta, MP2's correlation extrapolated from triple and quadruple zeta (both by PySCF), and Psi4's DLPNO-CCSD(T) less its local MP2 in triple zeta, with its normal cut-offs, but for a tight one on pairs and looser ones on triples. The bases are jun-cc-pV(n+d)Z for H, B to F and Al to Cl, cc-pwCVnZ for the d block, and aug-cc-pwCVnZ less its highest diffuse shell for the heavier p block, with core potentials from Cu on. The d block's outer cores and the heavier p block's d shells are correlated, and other cores are frozen. On 14 small reactions of ours, the local approximation was 0.014 eV (0.6% of their mean size) from canonical CCSD(T) on average, and at most 0.04 eV (3%), and bound every complex a little too weakly.", "water": "With outer waters, a water molecule's chemical potential is the step from (H₂O)₁₂ to (H₂O)₁₃, by the means of about 16 searches of each. Without them, it's that of one molecule in the continuum, at 55.34 mol/L.", "properties": "Charges, spins and Wiberg's bond orders are of ωB97M-V's orbitals in SMD, in intrinsic atomic orbitals that are built on the free atoms' Hartree–Fock orbitals. The frontier levels are that calculation's too, where the lowest empty one is often a diffuse state, and the dipole is about the centre of mass.", "tests": "Of 464 species that were searched again with twice the starts, 13 came out over 14 kJ/mol lower with outer waters, which is 2.5 powers of ten in a constant, and 13 as much higher. The largest fall was 25 kJ/mol. Of 925 searches of outer waters on ions that had several, 1 ended over 25 kJ/mol above their middle one, or the lower of two. Such a stray is left out, but wouldn't be noticed in a complex with a ligand, which nearly always has only one. In 189 reactions with no outer waters, ωB97M-V/def2-QZVPPD was 2.9 kJ/mol from the main method on average (4.2% of their free energies' mean size). In 189 reactions with no outer waters, ωB97M-V by Psi4 was 0.9 kJ/mol from the main method on average (1.3% of their free energies' mean size).", "runs": "The runs below include those on rival forms, whose warnings needn't apply to the forms that are used."}, "doubts": ["Some of these results are doubtful; see the notes after them."], "results": [{"model": "with 12 outer waters", "equation": "[Ag(H₂O)₄]⁺ + C₆H₅N₃ ⇌ [Ag(C₆H₅N₃)(H₂O)₃]⁺ + H₂O", "known_error": "Against 553 binding constants that were measured, or follow from measured constants, ωB97M-V's values with 12 outer waters were 2.5 powers of ten off on average (50% of their mean size), with a mean error of +1.8. The other methods' average misses were: PBE0-D3(BJ) 3.3, r²SCAN-D4 2.9, CCSD(T) 2.5 (on 131). Between like-charged cases that differ only in the ion or the ligand, the 2741 changes were off by 67% of their measured mean size, and 92% of the 1754 of a power of ten or more had the right sign. Within one oxidation state, the 2708 changes were off by 67% of their measured mean size, and 92% of the 1736 of a power of ten or more had the right sign. The check of ωB97M-V, whose marks were 2 powers of ten, 50% and 85%, was missed. For the 270 with a ligand that we class, like this one, as binding by one donor, the mean error was +0.3, with a standard deviation of 1.9. For the 8 with this case's charges, the mean error was +0.3, with a standard deviation of 1.5. For the 23 with this ion, the mean error was +0.3, with a standard deviation of 2.7. Too few have this ligand to give an error for those.", "scatter": "Independent searches of one solute's outer waters scatter by about 6 kJ/mol, which here is a standard deviation of about 1.4 in the value.", "log₁₀ K of binding": {"ωB97M-V": 0.4, "PBE0-D3(BJ)": 0.9, "r²SCAN-D4": 1.1}, "agreement": "The 3 methods agree in sign, and span 0.7. They share the structures and the model of the water, whose errors aren't in that spread."}, {"model": "with no outer waters", "equation": "[Ag(H₂O)₅]⁺ + C₆H₅N₃ ⇌ [Ag(C₆H₅N₃)(H₂O)₃]⁺ + 2 H₂O", "known_error": "Against 553 binding constants that were measured, or follow from measured constants, ωB97M-V's values with no outer waters were 9.3 powers of ten off on average (185% of their mean size), with a mean error of +9.3. The other methods' average misses were: PBE0-D3(BJ) 10.0, r²SCAN-D4 10.1, LC-ωPBE-D3(BJ) 10.4, CCSD(T) 9.1 (on 188). Between like-charged cases that differ only in the ion or the ligand, the 2741 changes were off by 121% of their measured mean size, and 93% of the 1754 of a power of ten or more had the right sign. Within one oxidation state, the 2708 changes were off by 120% of their measured mean size, and 93% of the 1736 of a power of ten or more had the right sign. The check of ωB97M-V, whose marks were 2 powers of ten, 50% and 85%, was missed. For the 270 with a ligand that we class, like this one, as binding by one donor, the mean error was +6.9, with a standard deviation of 5.1. For the 8 with this case's charges, the mean error was +3.2, with a standard deviation of 1.3. For the 23 with this ion, the mean error was +4.9, with a standard deviation of 3.1. Too few have this ligand to give an error for those.", "log₁₀ K of binding": {"ωB97M-V": -1.0, "PBE0-D3(BJ)": 0.6, "r²SCAN-D4": 0.1, "LC-ωPBE-D3(BJ)": 0.7, "CCSD(T)": 0.5}, "agreement": "The 5 methods differ in sign, and span 1.7, or 170% of ωB97M-V's value. They share the structures and the model of the water, whose errors aren't in that spread.", "in_another_continuum": {"ωB97M-V in C-PCM": -2.1}}], "free_energy's_parts_kJ_per_mol": {"ωB97M-V energy in a vacuum": -20.6, "ωB97M-V SMD solvation": 12.8, "B3LYP-D4 nuclear motion, with spin and symmetry": 13.4, "total with no outer waters": 5.6, "ωB97M-V change to the model with outer waters": -7.7, "total with 12 outer waters": -2.1}, "species": [{"species": "[Ag(H₂O)₅]⁺", "spin": "singlet", "coordination_number": 5, "shape": "trigonal bipyramidal", "bonds_to_the_centre": [{"donor": "H₂O", "B3LYP-D4_lengths_Å": [2.478, 2.481, 2.489, 2.504, 2.505], "ωB97M-V_bond_orders": [0.09, 0.09, 0.09, 0.09, 0.09]}], "ωB97M-V_charges_e": {"Ag": 0.76, "H₂O, on average": 0.05}, "most_positive_proton": {"on": "O", "ωB97M-V_charge_e": 0.422, "B3LYP-D4_bond_length_Å": 0.97}, "ωB97M-V_levels_eV": {"highest filled": -9.679, "lowest empty": 0.232}, "ωB97M-V_dipole_D": 1.98, "ωB97M-V_SMD_solvation_energy_kJ_per_mol": -294.4, "CCSD_T1_diagnostic": 0.0101, "B3LYP-D4_zero_point_energy_kJ_per_mol": 302.8, "B3LYP-D4_symmetric_stretch_of_the_bonds_to_the_centre_cm⁻¹": 212, "symmetry_number": 6, "searched": {"relaxations by the learned potential": 264, "constitutions ranked by DFT": 9, "forms that DFT began to relax": 9}, "other_forms": [{"form": "[Ag(H₂O)₄]⁺", "spin": "singlet", "shape": "tetrahedral", "donors": {"H₂O": 4}, "free_energy_above_it_with_no_outer_waters_kJ_per_mol": {"ωB97M-V": -2.3, "PBE0-D3(BJ)": -3.1, "r²SCAN-D4": 1.9, "LC-ωPBE-D3(BJ)": -5.5}}, {"form": "[Ag(H₂O)₃]⁺", "spin": "singlet", "shape": "trigonal planar", "donors": {"H₂O": 3}, "free_energy_above_it_with_no_outer_waters_kJ_per_mol": {"ωB97M-V": -5.5, "PBE0-D3(BJ)": -7.2, "r²SCAN-D4": 1.0, "LC-ωPBE-D3(BJ)": -11.2}}, {"form": "[Ag(H₂O)₂]⁺", "spin": "singlet", "shape": "linear", "donors": {"H₂O": 2}, "free_energy_above_it_with_no_outer_waters_kJ_per_mol": {"ωB97M-V": -3.4, "PBE0-D3(BJ)": -7.4, "r²SCAN-D4": 3.2, "LC-ωPBE-D3(BJ)": -12.3}}], "forms_compared_with_outer_waters": {"about": "Each is from its own search, and as DFT left it. Their free energies are by ωB97M-V and the learned potential's vibrations, and are unsure by about 10 kJ/mol. ", "forms": [{"form": "[Ag(H₂O)₄]⁺", "spin": "singlet", "shape": "tetrahedral", "donors": {"H₂O": 4}, "free_energy_kJ_per_mol": 0}, {"form": "[Ag(H₂O)₃]⁺", "spin": "singlet", "shape": "T-shaped", "donors": {"H₂O": 3}, "free_energy_kJ_per_mol": 24}]}, "its_clusters_with_outer_waters": [{"its_form_in_this_cluster": {"form": "[Ag(H₂O)₄]⁺", "spin": "singlet", "shape": "tetrahedral", "donors": {"H₂O": 4}}, "hydrogen_bonds_given_to_the_outer_waters": 8, "hydrogen_bonds_taken_from_them": 4, "ωB97M-V_charge_on_them_e": 0.33, "B3LYP-D4_bonds_to_the_centre_Å": {"H₂O": [2.318, 2.388, 2.488, 2.581]}, "ωB97M-V_chemical_potential_less_that_with_no_outer_waters_kJ_per_mol": -4.4}, {"hydrogen_bonds_given_to_the_outer_waters": 10, "hydrogen_bonds_taken_from_them": 5, "ωB97M-V_charge_on_them_e": 0.33, "B3LYP-D4_bonds_to_the_centre_Å": {"H₂O": [2.447, 2.479, 2.513, 2.534, 2.548]}, "ωB97M-V_chemical_potential_less_that_with_no_outer_waters_kJ_per_mol": -2.5}]}, {"species": "C₆H₅N₃", "spin": "singlet", "the_ligands'_movable_protons_are_on": {"ring N (like atom 1)": 1}, "most_positive_proton": {"on": "N", "ωB97M-V_charge_e": 0.377, "B3LYP-D4_bond_length_Å": 1.019}, "ωB97M-V_most_negative_donor's_charge_e": -0.27, "ωB97M-V_levels_eV": {"highest filled": -8.981, "lowest empty": 0.652}, "ωB97M-V_dipole_D": 5.94, "ωB97M-V_SMD_solvation_energy_kJ_per_mol": -43.2, "CCSD_T1_diagnostic": 0.0121, "B3LYP-D4_zero_point_energy_kJ_per_mol": 279.1, "symmetry_number": 1, "searched": {"relaxations by the learned potential": 176, "constitutions ranked by DFT": 2, "forms that DFT began to relax": 2}, "its_clusters_with_outer_waters": [{"hydrogen_bonds_given_to_the_outer_waters": 1, "hydrogen_bonds_taken_from_them": 2, "ωB97M-V_charge_on_them_e": -0.08, "ωB97M-V_chemical_potential_less_that_with_no_outer_waters_kJ_per_mol": 19.0}, {"hydrogen_bonds_given_to_the_outer_waters": 1, "hydrogen_bonds_taken_from_them": 2, "ωB97M-V_charge_on_them_e": -0.08, "ωB97M-V_chemical_potential_less_that_with_no_outer_waters_kJ_per_mol": 19.6}, {"hydrogen_bonds_given_to_the_outer_waters": 1, "hydrogen_bonds_taken_from_them": 2, "ωB97M-V_charge_on_them_e": -0.07, "ωB97M-V_chemical_potential_less_that_with_no_outer_waters_kJ_per_mol": 11.4}]}, {"species": "[Ag(C₆H₅N₃)(H₂O)₃]⁺", "spin": "singlet", "coordination_number": 4, "shape": "irregular, and nearest to tetrahedral", "bonds_to_the_centre": [{"donor": "ring N (like atom 2) of C₆H₅N₃", "B3LYP-D4_lengths_Å": [2.21], "ωB97M-V_bond_orders": [0.21]}, {"donor": "H₂O", "B3LYP-D4_lengths_Å": [2.357, 2.405, 2.779], "ωB97M-V_bond_orders": [0.11, 0.1, 0.04]}], "ωB97M-V_charges_e": {"Ag": 0.76, "C₆H₅N₃": 0.16, "H₂O, on average": 0.03}, "the_ligands'_movable_protons_are_on": {"ring N (like atom 1)": 1}, "most_positive_proton": {"on": "O", "ωB97M-V_charge_e": 0.428, "B3LYP-D4_bond_length_Å": 0.971}, "ωB97M-V_levels_eV": {"highest filled": -9.238, "lowest empty": 0.199}, "ωB97M-V_dipole_D": 6.47, "ωB97M-V_SMD_solvation_energy_kJ_per_mol": -263.2, "CCSD_T1_diagnostic": 0.0116, "B3LYP-D4_zero_point_energy_kJ_per_mol": 469.6, "symmetry_number": 3, "searched": {"relaxations by the learned potential": 440, "constitutions ranked by DFT": 34, "forms that DFT began to relax": 12}, "other_forms": [{"form": "[Ag(C₆H₅N₃)(H₂O)₂]⁺", "spin": "singlet", "shape": "T-shaped", "donors": {"ring N (like atom 1) of C₆H₅N₃": 1, "H₂O": 2}, "the_ligands'_movable_protons_are_on": {"ring N (like atom 1)": 1}, "free_energy_above_it_with_no_outer_waters_kJ_per_mol": {"ωB97M-V": -19.9, "PBE0-D3(BJ)": -23.3, "r²SCAN-D4": -19.1, "LC-ωPBE-D3(BJ)": -25.0}}, {"form": "[Ag(C₆H₅N₃)(H₂O)]⁺", "spin": "singlet", "shape": "linear", "donors": {"ring N (like atom 1) of C₆H₅N₃": 1, "H₂O": 1}, "the_ligands'_movable_protons_are_on": {"ring N (like atom 1)": 1}, "free_energy_above_it_with_no_outer_waters_kJ_per_mol": {"ωB97M-V": -27.5, "PBE0-D3(BJ)": -30.8, "r²SCAN-D4": -24.3, "LC-ωPBE-D3(BJ)": -35.1}}], "B3LYP-D4_harmonic_wavenumbers_cm⁻¹": "138i 17 25 37 40 58 65 70 98 116 132 170 186 216 237 257 265 352 356 375 425 434 444 458 556 572 588 640 696 718 773 792 808 885 914 992 1009 1031 1042 1130 1144 1158 1263 1298 1321 1353 1422 1436 1484 1544 1572 1574 1590 1639 1682 3194 3204 3218 3222 3492 3578 3758 3762 3818 3834 3838", "B3LYP-D4_atoms_Å": "Ag 0.000 0.000 0.000; C 2.486 3.471 0.394; C 2.790 4.780 0.819; C 4.051 5.258 0.506; C 4.997 4.469 -0.208; C 4.716 3.181 -0.633; C 3.435 2.698 -0.315; N 2.787 1.523 -0.544; N 1.556 1.569 -0.026; N 1.352 2.718 0.539; H 2.060 5.378 1.366; H 4.337 6.267 0.813; H 5.978 4.899 -0.427; H 5.439 2.575 -1.181; O -1.719 -0.951 -1.303; O -1.255 2.029 1.425; O -0.395 -1.912 1.404; H 3.108 0.684 -1.028; H -2.092 -0.322 -1.941; H -2.467 -1.206 -0.740; H -1.920 2.386 0.818; H -0.430 2.519 1.210; H -0.254 -2.734 0.906; H 0.239 -1.959 2.137", "forms_compared_with_outer_waters": {"about": "Each is from its own search, and as DFT left it. Their free energies are by ωB97M-V and the learned potential's vibrations, and are unsure by about 10 kJ/mol. ", "forms": [{"form": "[Ag(C₆H₅N₃)(H₂O)₃]⁺", "spin": "singlet", "shape": "tetrahedral", "donors": {"ring N (like atom 2) of C₆H₅N₃": 1, "H₂O": 3}, "the_ligands'_movable_protons_are_on": {"ring N (like atom 1)": 1}, "free_energy_kJ_per_mol": 0}, {"form": "[Ag(C₆H₅N₃)(H₂O)₂]⁺", "spin": "singlet", "shape": "T-shaped", "donors": {"ring N (like atom 1) of C₆H₅N₃": 1, "H₂O": 2}, "the_ligands'_movable_protons_are_on": {"ring N (like atom 1)": 1}, "free_energy_kJ_per_mol": 5}, {"form": "[Ag(C₆H₅N₃)(H₂O)]⁺", "spin": "singlet", "shape": "linear", "donors": {"ring N (like atom 1) of C₆H₅N₃": 1, "H₂O": 1}, "the_ligands'_movable_protons_are_on": {"ring N (like atom 1)": 1}, "free_energy_kJ_per_mol": 12}]}, "its_clusters_with_outer_waters": [{"hydrogen_bonds_given_to_the_outer_waters": 7, "hydrogen_bonds_taken_from_them": 5, "ωB97M-V_charge_on_them_e": 0.23, "B3LYP-D4_bonds_to_the_centre_Å": {"ring N (like atom 2) of C₆H₅N₃": [2.226], "H₂O": [2.366, 2.499, 2.5]}, "ωB97M-V_chemical_potential_less_that_with_no_outer_waters_kJ_per_mol": -12.5}], "the_first_cluster's_B3LYP-D4_atoms_Å": "Ag 0.000 0.000 0.000; C 2.599 3.012 1.700; C 2.963 4.125 2.484; C 4.319 4.333 2.673; C 5.299 3.470 2.105; C 4.957 2.374 1.330; C 3.580 2.162 1.137; N 2.862 1.224 0.465; N 1.563 1.466 0.602; N 1.371 2.528 1.334; H 2.207 4.781 2.917; H 4.654 5.181 3.274; H 6.354 3.683 2.290; H 5.705 1.711 0.894; O -0.797 -1.293 -1.814; O -2.228 0.749 0.848; O 0.008 -2.075 1.395; H 3.167 0.372 -0.090; H -1.627 -0.880 -2.162; H -1.108 -2.114 -1.370; H -2.396 1.531 0.265; H -1.886 1.117 1.701; H -0.627 -2.649 0.911; H 0.912 -2.444 1.270; O -0.674 4.404 0.630; H -1.081 4.721 1.451; H -0.010 3.738 0.923; O 3.465 -1.024 -0.883; H 3.218 -1.688 -0.198; H 2.821 -1.144 -1.624; O -0.941 1.727 3.061; H -0.538 0.880 3.375; H -0.217 2.156 2.565; O 2.932 -0.719 3.222; H 1.982 -0.662 3.497; H 3.415 -0.967 4.023; O -3.252 -0.282 -2.446; H -3.702 -0.757 -3.161; H -3.632 -0.647 -1.614; O 0.235 -0.654 3.705; H 0.015 -1.232 2.937; H -0.059 -1.138 4.511; O 2.704 -2.588 1.260; H 3.123 -3.428 1.499; H 2.881 -1.968 2.017; O 1.691 -1.332 -2.975; H 1.750 -0.576 -3.579; H 0.767 -1.312 -2.629; O -2.471 2.904 -0.793; H -1.865 3.515 -0.302; H -3.333 3.345 -0.792; O -3.803 -1.273 0.093; H -4.657 -1.310 0.547; H -3.292 -0.531 0.514; O -1.920 -3.222 -0.183; H -2.240 -4.124 -0.325; H -2.716 -2.655 -0.032; O -0.529 -1.941 6.031; H -1.490 -2.047 6.110; H -0.181 -2.845 6.085"}], "notes_on_the_results": {"doubts": ["[Ag(H₂O)₅]⁺: It has an imaginary wavenumber of 127i cm⁻¹, which was counted as real, so it may not be a minimum.", "[Ag(C₆H₅N₃)(H₂O)₃]⁺: It has an imaginary wavenumber of 138i cm⁻¹, which was counted as real, so it may not be a minimum."]}, "run_times": ["a search by a learned potential (OrbMol-v2, with a cheap continuum), with single points by B3LYP-D4 in C-PCM water in PySCF, 3 runs (3 to 14 atoms): 18 to 173 s each on 8 vCPUs (AMD EPYC).", "relaxation of the likeliest forms by B3LYP-D4 in C-PCM water, in PySCF, 3 runs (3 to 14 atoms): 17 to 245 s each on 4 vCPUs (AMD EPYC).", "a search by a learned potential (OrbMol-v2, with a cheap continuum), with single points and forces by B3LYP-D4 in C-PCM water in PySCF (16 atoms): 85 s on 8 vCPUs (Intel Xeon).", "relaxation of the likeliest forms by B3LYP-D4 in C-PCM water, in PySCF, 5 runs (16 to 24 atoms): 109 to 1,016 s each on 8 vCPUs (AMD EPYC, Intel Xeon).", "vibrations by B3LYP-D4 in C-PCM water, in PySCF, 5 runs (3 to 14 atoms): 5 to 401 s each on 4 vCPUs (AMD EPYC, Intel Xeon).", "def2-TZVPD single points in PySCF, in four functionals in SMD water, and in ωB97M-V also in C-PCM and a vacuum, 10 runs (3 to 24 atoms): 11 to 1,151 s each on 4 vCPUs (AMD EPYC, Intel Xeon).", "vibrations by B3LYP-D4 in C-PCM water, in PySCF, 4 runs (16 to 24 atoms): 132 to 768 s each on 16 vCPUs (AMD EPYC, Intel Xeon).", "a search of outer waters by a learned potential (OrbMol-v2, with a cheap continuum), 11 runs (46 to 60 atoms): 672 to 1,392 s each on 32 vCPUs (AMD EPYC).", "relaxation with outer waters by B3LYP-D4 in C-PCM water, in PySCF, 11 runs (46 to 60 atoms): 470 to 2,005 s each on 16 vCPUs (AMD EPYC, Intel Xeon).", "def2-TZVPD single points in PySCF, in three functionals in SMD water, 7 runs (46 to 52 atoms): 553 to 1,136 s each on 16 vCPUs (AMD EPYC, Intel Xeon).", "vibrations with outer waters by B3LYP-D4 in C-PCM water, in PySCF, 13 runs (50 to 60 atoms): 1,050 to 2,539 s each on 32 vCPUs (AMD EPYC, Intel Xeon).", "a search by a learned potential (OrbMol-v2, with a cheap continuum), with single points and forces by B3LYP-D4 in C-PCM water in PySCF, 2 runs (24 atoms): 466 to 698 s each on 16 vCPUs (AMD EPYC, Intel Xeon).", "a search for forms with more bound waters by a learned potential (OrbMol-v2, with a cheap continuum), with single points by B3LYP-D4 in C-PCM water in PySCF (24 atoms): 111 s on 8 vCPUs (AMD EPYC).", "def2-TZVPD single points in PySCF, in three functionals in SMD water, 4 runs (54 to 60 atoms): 785 to 1,334 s each on 32 vCPUs (AMD EPYC)."]}